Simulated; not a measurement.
{"formula": "ThS2", "space_group": "Pnma", "property": "relaxed structure and ground state", "method": {"name": "PBEsol", "program": "VASP 6.6.1", "in_general": "The crystal is relaxed with density functional theory in VASP, a plane-wave PAW code, using PBEsol, a GGA functional, with spin. DFT starts from a learned potential's guess (PET-MAD or PET-OMat) where that lies near the starting structure, and from the starting structure too where the guess goes far. A few collinear magnetic orders are tried wherever a moment survives, and the relaxation keeps the starting symmetry unless such an order lowers it. All this is at 0 K, for perfectly ordered crystals, without zero-point energy, spin–orbit coupling, a Hubbard U or long-range dispersion forces. VASP gives the energies, forces and stresses, and our own optimiser moves the atoms and the cell, with the stress corrected for the finite cutoff."}, "notes": ["Thorium has no stable isotope, so this crystal is radioactive."], "values": {"volume_Å3_per_atom": 21.69, "density_g_per_cm3": 7.56, "formation_energy_eV_per_atom": -2.051, "band_gap_eV": 0.74, "least_direct_gap_eV": 0.74, "magnetic_order": "none"}, "structure": {"cell": {"a": 7.197, "b": 4.224, "c": 8.564}, "sites": [["Th", "4c", 0.2489, 0.25, 0.1209], ["S", "4c", 0.3603, 0.25, 0.4311], ["S", "4c", 0.4703, 0.25, 0.8334]], "relaxed_in": "PBEsol", "starting_structure": "a measured one from the Crystallography Open Database", "before_relaxation": {"space_group": "Pnma", "cell": {"a": 7.267, "b": 4.273, "c": 8.615}, "sites": [["Th", "4c", 0.2474, 0.25, 0.1198], ["S", "4c", 0.3597, 0.25, 0.4302], ["S", "4c", 0.4703, 0.25, 0.8338]]}}, "measured": ["Measured at an unlisted temperature: a = 7.267 Å, b = 4.273 Å and c = 8.615 Å (Zeitschrift für Naturforschung A 39, 778, 1984; COD 7222862). The relaxed volume is 2.7% smaller. In the measured cell, the relaxed fractional coordinates put every atom within 0.02 Å of its measured place."], "notes_on_the_results": {"notes": ["Relaxed ThS₂: space group Pnma, 12 atoms in the primitive cell, 21.69 Å³ per atom, 7.56 g/cm³", "Neighbours: Th has 9 S at 2.77 to 3.20 Å. S1 has 4 Th (1 at 2.77, 2 at 2.78 and 1 at 2.83 Å). S2 has 5 Th (1 at 2.93, 2 at 2.95 and 2 at 3.20 Å).", "Formation energy: −2.051 eV per atom, from fcc Th (space group Fm-3m) and orthorhombic S₈ (space group Fddd).", "Magnetism: no moments survive from a start with parallel spins.", "Band gap (PBEsol): 0.74 eV, direct, at Γ."]}, "run_times": {"this_calculation": ["VASP, PBEsol single point, 3 runs (12 atoms): from 49 s (24 k-points, spin-polarised, light settings) to 93 s (96 k-points) on 16 vCPUs (AMD EPYC), summing to 3.7 min.", "The learned potential PET-OMat, finite-difference Hessian to precondition DFT's relaxation (12 atoms): 17 s on 4 vCPUs (Intel Xeon).", "VASP, PBEsol relaxation (12 atoms, 40 k-points, 4 steps): 1.8 min on 16 vCPUs (Intel Xeon).", "VASP, PBEsol single point with band energies (12 atoms, 90 k-points, bands at 118 k-points): 2.3 min on 16 vCPUs (AMD EPYC).", "Together these used 2.1 vCPU-hours."]}}